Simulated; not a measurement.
{"step": "CC(O)CO* → CCO* + CO*", "face": "Ir(100)", "about": "Part of a network of reactions for the thermal atomic layer deposition of Ir on itself. The slab was cut from the crystal at rev-vdW-DF2's lattice (a = 3.859 Å), and is 7.7 Å thick, with its lowest 60% of atoms held. In rev-vdW-DF2 its surface energy is 22% above that of the lowest face that was tried, (111). In rev-vdW-DF2's tests of this slab with Cl, CO and an adatom, a finer k-mesh than the energies' moved an energy of adsorption by up to 0.009 eV (0.5%), a wider cell (where the site was the same) by 0.02 eV (0.9%), and more held layers by 0.06 eV (3.3%), where the percentages are of those energies' mean size. This face is as it was cut. A real clean Ir(100) takes on a denser, nearly hexagonal top layer, which many adsorbates undo, and which wasn't calculated.", "method": "Plane-wave PAW DFT in our DFT code. rev-vdW-DF2 made the structures and vibrations, from starts that learned potentials proposed, and r²SCAN+rVV10, optB88-vdW and RPBE are single points on those structures. optB88-vdW is close kin to rev-vdW-DF2, so their agreement shows little, and RPBE has no dispersion, so it binds large fragments too weakly. A star marks what is adsorbed. Each fragment is alone in its cell on a clean face, where a film that grows is crowded and rough. Energies are electronic, with no zero-point energy unless they say so. The slab is Ir80, with its lowest 48 atoms held, in a cell of 1.19 nm² by 25 Å, with a dipole correction. Its k-mesh is 2×2 shifted for structures and 3×3 shifted for energies, which are extrapolated from a Gaussian smearing of 0.2 eV. Each energy had a search for lower electronic states. rev-vdW-DF2's also tested for a magnet, and the other methods have spin only where it found one. Wavenumbers are with the slab held still, so by the reduced mass the stretch of a bond to one of its atoms is too low, by up to about half where that atom is much the lighter. Reactants and products are each at their lowest found, and apart, from runs that aren't among those timed here. Atoms count as bonded within 1.22 times the sum of their covalent radii plus 0.1 Å, and hollows of different stacking aren't told apart.", "search": "The learned potential PET-MAD began 18 scans and 40 guesses with the bonds half made, and refined the lowest, which it also tried at 24 other places. Another learned potential climbed from 32 copies of the lowest tops. DFT tried 2 of the lowest paths, and a lower one may exist. Moves between sites and conformers are taken to be faster than the step. One calculator jumped between all these structures, which is the likely cause of any warning on its trajectory's energy.", "known_errors": ["Against 15 barriers of small molecules on Ru, Rh, Ir and NiAl, derived from measurements (three are those of functionals that match molecular beams, one of them RPBE), the mean absolute error was 0.41 eV (46% of the mean size) in rev-vdW-DF2, 0.50 (55%) in r²SCAN+rVV10, 0.35 (39%) in optB88-vdW and 0.16 (18%) in RPBE. On average rev-vdW-DF2 put the 7 from the gas 0.56 eV (77%) too low, the 5 splittings on the surface 0.29 eV (31%) too low and the 3 recombinations 0.28 eV (22%) too high. In rev-vdW-DF2, 29 differences between them of over 0.2 eV (0.87 on average) were 58% off, and 86% had the right sign. So rev-vdW-DF2 missed our pass mark (0.2 eV and 25%, with differences under 50% off and 85% right in sign). RPBE met it. Trends between faces are barely tested. No measured case had a halogen, a precursor or a large ligand, or was on Mo or a silicide.", "No measured case had B, Si, P, a bare cluster or a C–C scission, and the error in an energy of formation grows with each atom.", "A random 162 steps were searched again on PET-MAD alone, about three times as hard and from another seed. In rev-vdW-DF2 its top was over 0.1 eV lower (about 14% of a typical barrier) in 24, and that much higher in 11. Only 10 of the lower ones were converged saddles that lead to the products, and those were at most 0.5 eV lower.", "As a test of the program alone, VASP made r²SCAN+rVV10 single points on the same structures for 1099 steps of smaller fragments without spin. Its barriers differed from our DFT code's by a mean 0.004 eV (0.6% of their mean size), and by at most 0.03."], "outcome": "The top is a saddle that was converged on DFT's forces, with a negative curvature along its mode. DFT relaxations from its two sides gave the structures before and after it. Those could stop at 0.05 eV/Å, so either may be a shelf and no true minimum.", "top_above_the_reactants_eV": {"rev-vdW-DF2": 0.15, "r²SCAN+rVV10": 0.16, "optB88-vdW": 0.14, "RPBE": 0.15, "range": "0.02 eV, 13% of their mean size (0.02 eV without RPBE)"}, "reaction_energy_eV": {"rev-vdW-DF2": -1.57, "r²SCAN+rVV10": -1.73, "optB88-vdW": -1.6, "RPBE": -1.63, "range": "0.16 eV, 10% of their mean size (0.16 eV without RPBE)", "signs": "agree"}, "rates": {"about": "By transition-state theory, at kT/h over the highest in free energy of the top and the two sides, with no tunnelling, diffusion or count of equivalent paths. Where two fragments meet, a constant is per site, and is to be multiplied by both coverages. The adsorbate's atoms vibrate harmonically on a rigid slab, with imaginary modes and those under 50 cm⁻¹ raised to that, which understates the entropy of what is loosely bound.", "°C": [200, 300, 400], "forward": {"rev-vdW-DF2_zero_point_change_to_the_top_eV": -0.05, "rev-vdW-DF2_prefactor_over_the_top_at_300_°C_per_s": "1.4e+13", "log10_rate_constant_per_s": {"rev-vdW-DF2": [12.0, 12.2, 12.4], "r²SCAN+rVV10": [11.9, 12.2, 12.4], "optB88-vdW": [12.1, 12.4, 12.5], "RPBE": [12.0, 12.3, 12.4], "range": [0.2, 0.2, 0.1], "range_without_RPBE": [0.2, 0.2, 0.1]}}, "backward": {"rev-vdW-DF2_zero_point_change_to_the_top_eV": -0.05, "rev-vdW-DF2_prefactor_over_the_top_at_300_°C_per_s": "1.0e+12", "log10_rate_constant_per_s": {"rev-vdW-DF2": [-5.8, -2.7, -0.5], "r²SCAN+rVV10": [-7.7, -4.2, -1.8], "optB88-vdW": [-6.0, -2.8, -0.6], "RPBE": [-6.5, -3.2, -0.9], "range": [1.9, 1.5, 1.3], "range_without_RPBE": [1.9, 1.5, 1.3]}}}, "in_rev-vdW-DF2": {"apart": {"CC(O)CO*": "C to 4 Ir; C to 1 Ir", "CCO*": "C to 4 Ir", "CO*": "C to 1 Ir"}, "along_the_path": {"before": {"eV_against_the_top_on_the_structures_mesh": -0.15, "parting_C2–C4_Å": 1.61, "bonded": "C to 4 Ir; C to 1 Ir"}, "top": {"eV_against_the_top_on_the_structures_mesh": 0.0, "parting_C2–C4_Å": 1.92, "bonded": "C to 4 Ir; C to 1 Ir"}, "after": {"eV_against_the_top_on_the_structures_mesh": -1.34, "parting_C2–C4_Å": 3.25, "bonded": "C to 4 Ir; C to 1 Ir"}}, "at_the_top": {"bonds_to_the_slab_Å": {"C1–Ir(s)": [2.12, 2.14, 2.14, 2.27], "C4–Ir(s)": [1.97]}, "own_bonds_Å": {"C1–C2": 1.45, "C2–O3": 1.18, "C2–C4": 1.92, "C4–O5": 1.17}, "bader_charge_e": -0.55, "bader_charges_e": {"C1": -0.4, "C2": 1.03, "O3": -1.02, "C4": 0.9, "O5": -1.05}, "work_function_eV": {"clean": 5.81, "with_it": 6.09}, "d_band_centre_of_the_bonded_atoms_when_clean_eV": -2.02, "largest_move_of_a_slab_atom_Å": 0.24, "wavenumbers_cm-1": "499i 50 55 115 203 272 299 319 398 439 567 580 937 1840 1846", "structure_Å": "C1 0.00 0.00 1.04; C2 -0.27 0.27 2.44; O3 0.03 -0.02 3.54; C4 -1.62 1.62 2.17; O5 -2.12 2.12 3.10; Ir(s) 1.28 1.40 0.05; Ir(s) 1.32 -1.32 0.04; Ir(s) -1.50 1.50 0.21; Ir(s) -1.40 -1.28 0.05"}}, "run_times": ["a search for a fragment's poses with the learned potential PET-MAD (85 atoms): 780 s on 16 vCPUs (AMD EPYC).", "a search for a step's saddles with the learned potential PET-MAD (85 atoms): 1,841 s on 16 vCPUs (AMD EPYC).", "rev-vdW-DF2 search for a saddle and its ends in our DFT code, with the learned potential PET-MAD choosing the steps (85 atoms): 1,819 s on 16 vCPUs (Intel Xeon).", "rev-vdW-DF2 relaxation of a slab in our DFT code (80 atoms): 58 s on 16 vCPUs (Intel Xeon).", "rev-vdW-DF2 single point on a slab in our DFT code, with a search for lower electronic states, 3 runs (80 to 85 atoms): 29 to 808 s each on 16 vCPUs (AMD EPYC, Intel Xeon).", "r²SCAN+rVV10 single point on a slab in our DFT code, with a search for lower electronic states, 2 runs (80 to 85 atoms): 193 to 373 s each on 16 vCPUs (AMD EPYC).", "optB88-vdW single point on a slab in our DFT code, with a search for lower electronic states, 2 runs (80 to 85 atoms): 49 to 71 s each on 16 vCPUs (AMD EPYC).", "RPBE single point on a slab in our DFT code, with a search for lower electronic states, 2 runs (80 to 85 atoms): 56 to 60 s each on 16 vCPUs (AMD EPYC).", "searches for saddles and their ends with a learned potential, and not DFT (85 atoms): 14 s on one shared H100.", "rev-vdW-DF2 force constants of an adsorbate by finite differences in our DFT code (85 atoms): 1,640 s on 16 vCPUs (Intel Xeon)."]}